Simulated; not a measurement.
{"formula": "MgCd3O4", "space_group": "P-43m", "property": "point defect", "of": {"defect": "Cl on O's site"}, "method": {"name": "r²SCAN supercell at one k-point, searched from several starting structures in PBEsol, relaxed in VASP, given its energies by single points in our DFT code, corrected for its size, and set against HSE06's band edges", "program": "VASP 6.6.1 for the supercells' structures, with our DFT code for their energies, our DFT code for the band edges and the permittivity, and pydefect 0.10.1 for the correction", "known_error": "Twenty donors' levels were 0.15 eV from measured ones on average, but the seven deeper than 0.1 eV were 0.4 off and the worst 1.4; formation energies were 0.5 eV off for Schottky and Frenkel pairs, nearly all in halides, and a like calculation of neutral oxygen vacancies was 0.8 eV off. All those tests but the oxygen vacancies' had VASP's energies for the supercells, and not our DFT code's. The cells weren't relaxed again in our DFT code, which would usually change the energies only slightly."}, "notes": ["Charges from +1 to −1 were calculated, in a supercell of 64 atoms whose images lie 9.9 Å apart. There, at one mean-value k-point, away from Γ, VASP relaxed ten defect structures with PBEsol, and then, with r²SCAN, the best at each charge that the defect held. A relaxation stops, often at its first step in the second functional, once it is predicted to gain under 4 meV more in the first or 8 meV in the second, and that gain is counted. One that runs out of steps may have up to 50 meV left. The size correction (after Kumagai and Oba) uses a static permittivity of 9.4.", "Only the nearest neighbours are listed, so longer bonds may be left out.", "The remaining notes are on the crystal's structure and ground state.", "The gap of an oxide of Zn, Cd, In or tetravalent Sn in r²SCAN is often half the real one."], "caution": "Some of these results are doubtful; see the notes after them.", "values": {"host_band_gap_eV": 1.83, "stable_charges": [1, 0], "further_charges_may_be_stable": true, "transition_levels": [{"charges": "+1/0", "above_valence_band_eV": 1.8, "below_conduction_band_eV": 0.03, "kind": "shallow donor"}], "formation_energy_with_fermi_level_at_valence_band_top_eV": {"+1": -1.74, "0": 0.06}, "formation_energy_with_fermi_level_in_mid_gap_eV": -0.82, "growth_for_these_energies": {"favours_the_defect": "most", "chemical_potentials_from_elements_at_0_K_eV": {"Cl": -2.08, "O": -2.51}, "in_equilibrium_with": ["the phases into which the crystal would decompose, in its place", "elemental Cd", "solid CdO from the Materials Project", "solid Cd₃O₂Cl₂ from the Materials Project"]}}, "structure": {"cell": {"a": 4.938}, "sites": [["Mg", "1a", 0, 0, 0], ["Cd", "3c", 0, 0.5, 0.5], ["O", "4e", 0.2315, 0.2315, 0.2315]], "relaxed_in": "r²SCAN", "starting_structure": "a calculated one from the Alexandria database"}, "ground_state": {"method": "r²SCAN", "program": "our DFT code", "energy_above_hull_meV_per_atom": 110, "magnetic_order": "none"}, "notes_on_the_results": {"notes": ["Aligned by the mean electrostatic potential, HSE06's valence-band top lies 0.70 eV below r²SCAN's, and its conduction-band bottom 0.27 eV above r²SCAN's, whose gap is 0.85 eV with the supercell's settings. Unless it is said below, a deep level stays put while those edges move, so its depth changes by that edge's shift.", "The formation energies and levels are from single points in our DFT code with r²SCAN, at the same k-point, on the structures that VASP relaxed: the perfect cell's and the defect's at a charge of +1. The elements' energies are our DFT code's too, as the chemical potentials are. The structures, the spins, the orbitals that decide which states count and the band masses are VASP's. So are r²SCAN's own gap and band edges above.", "The level (+1/0) is shallow: no deeper state of its electron was found by a search that began in PBEsol, and a hydrogen-like model with a calculated band mass of 0.19 free-electron masses binds it by roughly 0.029 eV.", "At a charge of +1, it has 1 Mg at 2.41 Å and 3 Cd at 2.59 Å, where O had 1 Mg at 1.98 Å and 3 Cd at 2.20 Å.", "These energies put the crystal 110 meV per atom above its competing phases of other formulas, so it is taken as level with them, which narrows the chemical potentials' range or fixes them.", "At a charge of −1 the extra electrons spread widely from each of the search's usual starting structures that settled in PBEsol, whose conduction band lies too low. So four distorted starting structures were relaxed again at a k-point where that band lies 1.30 eV higher. None gave a settled structure with those electrons localised in the gap. A DX centre isn't ruled out.", "Cl₂ and O₂ are taken as no richer than at 1000 K and 1 bar, and all else is at 0 K. With the Fermi level less than 1.74 eV above the valence-band top its energy is below zero, so it would form until it had pushed the Fermi level back. No growth is in equilibrium with so unstable a crystal. Its own atoms' chemical potentials are on average 0.11 eV higher than those that are used, and one element's may be many times that, which would shift the formation energies, but not the levels. The supercell's shape and volume were held, and the strain around this Cl reaches its images, so the formation energies may be too high or too low.", "The remaining notes are on the crystal's structure and ground state.", "Another structure of this formula, one built by analogy with a form of CaCd₃O₄, in space group Cmmm, lies 49 meV per atom below the crystal."]}, "run_times": {"this_property": ["Our DFT code, r²SCAN single point, 3 runs: from 4 s (8 atoms, 5×5×5 k-mesh) to 84 s (64 atoms, 1 k-point) on 4 vCPUs, summing to 2.5 min.", "Our DFT code, HSE06 single point (8 atoms, 128 k-points): 15 s on 16 vCPUs (AMD EPYC).", "Our DFT code, HSE06 single point with band energies (8 atoms, 128 k-points, bands at 1 k-point): 24 s on 16 vCPUs (AMD EPYC).", "Our DFT code, r²SCAN single point with band energies (8 atoms, 256 k-points, bands at 4 k-points): 8 s on 4 vCPUs (AMD EPYC).", "Our DFT code, r²SCAN DFPT Γ-point phonons, permittivity and Born charges with their ground state (8 atoms, 256 k-points, further k-points of its own for the field's response): 47 s on 16 vCPUs (AMD EPYC).", "pydefect, finite-size charge corrections, 9 runs: 2 s each on 4 vCPUs, summing to 18 s.", "Its runs, timed or not, include those on the perfect crystal, and any on an element, but not those behind its hull of competing phases."]}}